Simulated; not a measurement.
{"formula": "SrO", "space_group": "Fm-3m", "property": "point defect", "of": {"defect": "F on O's site"}, "method": {"name": "r²SCAN supercell at one k-point, searched from several starting structures in PBEsol, corrected for its size, and set against HSE06's band edges", "program": "VASP 6.6.1, with our DFT code for the band edges and the permittivity, and pydefect 0.10.1 for the correction", "known_error": "Twenty donors' levels were 0.15 eV from measured ones on average, but the seven deeper than 0.1 eV were 0.4 off and the worst 1.4; formation energies were 0.5 eV off for Schottky and Frenkel pairs, nearly all in halides, and a like calculation of neutral oxygen vacancies was 0.8 eV off."}, "notes": ["Charges from +1 to −1 were calculated, in a supercell of 54 atoms whose images lie 10.9 Å apart. There, at one mean-value k-point, away from Γ, VASP relaxed seven defect structures with PBEsol, and then, with r²SCAN, the best at each charge that the defect held. A relaxation stops, often at its first step in the second functional, once it is predicted to gain under 4 meV more in the first or 8 meV in the second, and that gain is counted. One that runs out of steps may have up to 50 meV left. The size correction (after Kumagai and Oba) uses a static permittivity of 17.0.", "A DX centre isn't ruled out, since the search has missed that deep state of charge −1 in other such donors. Only the nearest neighbours are listed, so longer bonds may be left out. HSE06 often makes so wide a gap too narrow, by a few tenths of an eV or, in the widest, by over 2 eV, so levels may lie further from one edge or both than is given, and one just inside the true gap may be missed. The edges' error also passes into the formation energies of charged states, and of those with a shallow or localised carrier.", "The remaining notes are on the crystal's structure and ground state.", "The gap in r²SCAN is typically 20 to 30% too narrow, by our tests."], "caution": "The crystal's structure or ground state is in some doubt; see the notes after the results.", "structure": {"cell": {"a": 5.16}, "sites": [["Sr", "4a", 0, 0, 0], ["O", "4b", 0.5, 0.5, 0.5]], "relaxed_in": "r²SCAN", "starting_structure": "a measured one from the Crystallography Open Database"}, "values": {"host_band_gap_eV": 4.8, "stable_charges": [1, 0], "transition_levels": [{"charges": "+1/0", "above_valence_band_eV": 4.77, "below_conduction_band_eV": 0.02, "kind": "shallow donor"}], "formation_energy_with_fermi_level_at_valence_band_top_eV": {"+1": -3.57, "0": 1.21}, "formation_energy_with_fermi_level_in_mid_gap_eV": -1.17, "growth_for_these_energies": {"favours_the_defect": "most", "chemical_potentials_from_elements_at_0_K_eV": {"F": -6.36, "O": -5.95}, "in_equilibrium_with": ["elemental Sr", "solid SrF₂ from the Materials Project"]}}, "ground_state": {"method": "r²SCAN", "program": "our DFT code", "energy_above_hull_meV_per_atom": 0, "magnetic_order": "none"}, "notes_on_the_results": {"notes": ["Aligned by the mean electrostatic potential, HSE06's valence-band top lies 0.74 eV below r²SCAN's, and its conduction-band bottom 0.31 eV above r²SCAN's, whose gap is 3.75 eV with the supercell's settings. Unless it is said below, a deep level stays put while those edges move, so its depth changes by that edge's shift.", "The level (+1/0) is shallow: no deeper state of its electron was found by a search that began in PBEsol, and a hydrogen-like model with a calculated band mass of 0.51 free-electron masses binds it by roughly 0.024 eV.", "At a charge of +1, it has 6 Sr at 2.67 Å, where O had 6 Sr at 2.58 Å.", "F₂ and O₂ are taken as no richer than at 1000 K and 1 bar, and all else is at 0 K. With the Fermi level less than 3.57 eV above the valence-band top its energy is below zero, so it would form until it had pushed the Fermi level back.", "The remaining notes are on the crystal's structure and ground state.", "Learned potentials relaxed some other structures of this formula and put them higher, and DFT didn't calculate them, so one may still be lower."]}, "run_times": {"this_property": ["Our DFT code, r²SCAN single point (2 atoms, 7×7×7 k-mesh): 2 s on 4 vCPUs (AMD EPYC).", "Our DFT code, HSE06 single point with band energies (2 atoms, 5×5×5 k-mesh, bands at 2 k-points): 4 s on 16 vCPUs (AMD EPYC).", "Our DFT code, r²SCAN single point with band energies (2 atoms, 8×8×8 k-mesh, bands at 4 k-points): 2 s on 4 vCPUs (AMD EPYC).", "Our DFT code, r²SCAN DFPT Γ-point phonons, permittivity and Born charges with their ground state (2 atoms, 7×7×7 k-mesh, 7×7×7 k-mesh for the density and further k-points of its own for the field's response): 7 s on 4 vCPUs (AMD EPYC).", "pydefect, finite-size charge corrections, 6 runs: 2 s each on 4 vCPUs, summing to 12 s.", "Its runs, timed or not, include those on the perfect crystal, and any on an element, but not those behind its hull of competing phases."]}}